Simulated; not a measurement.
{"formula": "Ta2Ru5SnB2", "space_group": "P4/mbm", "property": "Mössbauer parameters", "of": {"nucleus": "99Ru"}, "method": {"name": "r²SCAN", "program": "dft", "known_error": "In our tests its isomer shifts missed 11 measured ones by 0.06 mm/s on average, of a range of 1.9."}, "notes": ["The parameters are for atoms at rest. Velocities are for the γ ray of 89.4 keV. The coupling is eQVzz, for the excited level's tabulated quadrupole moment Q of +231 mb (Stone, IAEA, INDC(NDS)-0833, 2021). A site's number counts its element's sites in the structure's order.", "The isomer shift is against Ru metal, from the density at the nucleus by a straight line that is fitted to the measured shifts of 11 sites. Four of those are complex ions, which we calculated in salts of our own choice. We haven't compared this nucleus's calculated couplings with measured ones.", "Spin–orbit coupling is left out, which can move the gradients at and beside Ta and Sn. In our tests it moved some heavy elements' by next to nothing, and Bi's in Bi₂Se₃ by over half."], "structure": {"cell": {"a": 9.397, "c": 3.015}, "sites": [["Ta", "4g", 0.1764, 0.6764, 0], ["Ru", "2c", 0, 0.5, 0.5], ["Ru", "8j", 0.0712, 0.2209, 0.5], ["Sn", "2a", 0, 0, 0], ["B", "4g", 0.378, 0.878, 0]], "relaxed_in": "r²SCAN", "starting_structure": "a calculated one from the Alexandria database"}, "values": {"sites": {"Ru1": {"isomer_shift_mm_per_s": -0.12, "quadrupole_coupling_mm_per_s": 0.58, "Vzz_1e21_V_per_m2": 7.47, "asymmetry": 0.15, "Vzz_axis": "along c"}, "Ru2": {"isomer_shift_mm_per_s": -0.33, "quadrupole_coupling_mm_per_s": -0.13, "Vzz_1e21_V_per_m2": -1.65, "asymmetry": 0.71, "Vzz_axis": "at right angles to c"}}, "mean_isomer_shift_mm_per_s": -0.28}, "ground_state": {"method": "r²SCAN", "program": "dft", "energy_above_hull_meV_per_atom": 0, "magnetic_order": "none"}, "notes_on_the_results": {"notes": ["At Ru2, a coarser mesh of k-points changes the quadrupole coupling by 0.01 mm/s.", "By Löwdin's projections, Ru1's d orbitals hold 7.22 electrons, and dxy + dx²−y² − (dxz + dyz)/2 − dz² is +0.08, with z along the axis of Vzz; Ru2's d orbitals hold 7.39 electrons, and dxy + dx²−y² − (dxz + dyz)/2 − dz² is −0.01, with z along the axis of Vzz. These counts move charge from anions to cations, so they compare only between sites with like neighbours, and to about 0.03 electron. A positive imbalance makes Vzz more positive, but uneven p orbitals, which aren't counted, often outweigh it."]}, "run_times": {"this_property": ["r²SCAN single point with electric field gradients, 2 runs (20 atoms): 15 s (324 k-points) and 32 s (700 k-points) on 16 vCPUs (Intel Xeon).", "r²SCAN single point (20 atoms, 324 k-points): 24 s on 16 vCPUs (Intel Xeon).", "Together these used 19 vCPU-minutes."]}}